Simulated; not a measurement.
{"formula": "K3PaTe8", "space_group": "I-42m", "property": "orbital make-up of the electronic states", "method": {"name": "r²SCAN+rVV10, with Löwdin's projections of the states", "program": "our DFT code", "known_error": "In our tests on 61 crystals, our DFT code and VASP agreed within 0.05 eV on a centre and 1 point on a share nine times in ten, but another choice of orbitals often changes a share by 10 to 60% of itself, and typically moves a centre by 0.1 eV, or by 0.3 for an early metal's d and 0.7 for a metal's p."}, "notes": ["Our DFT code projects the states on free atoms' orbitals, made orthogonal by Löwdin's method, and our own script averages over energy, so counts and shares are approximate.", "A shell's centre is the mean energy of the middle 80% of its filled states, over all its element's atoms, and its marks are the means around their 10% and 90% points. Its count includes its share of the bonds, so a formally empty shell has one too.", "Energies are from the valence-band top, and states are counted down to −12 eV, or −17 for K 3p, Pa 6d, Te 5s and Te 5p. A shell may have gaps between its marks, so its centre is a mean and needn't be a level. Weight in a distant band can pull a mark far out, and the centre too.", "In reality the 5f states of Pa are much changed by spin–orbit coupling and by correlation, which are left out, so their figures are only a rough guide.", "The shares of the highest filled and the lowest empty state are means over any states that are degenerate with them. Those within 0.3 eV can differ, since a flatter band nearby can outweigh that state.", "The rest of the states lies in shells that aren't named, such as most elements' outer s, or in no orbital, as between the atoms. Most metals' empty p shells aren't projected on, so their neighbours' counts and shares take in part of that weight.", "The d shell of Pa is wide enough to take in part of the neighbours' states, so its weight in the filled states can be too high.", "These states are calculated without spin–orbit coupling, which would split Te 5p.", "The remaining notes are on the crystal's structure and ground state.", "Few compounds of Pa have been made, so a missing competing phase is likelier than usual.", "Without spin–orbit coupling, a narrow gap in r²SCAN+rVV10 of a compound of Sb, Te, Hg or Tl can be too wide as well as too narrow.", "With spin–orbit coupling a gap in r²SCAN+rVV10 is usually too narrow, so it needn't be nearer the real one than the gap without."], "structure": {"cell": {"a": 9.237, "c": 11.084}, "sites": [["K", "2a", 0, 0, 0], ["K", "4d", 0, 0.5, 0.25], ["Pa", "2b", 0, 0, 0.5], ["Te", "8i", 0.1443, 0.1443, 0.2826], ["Te", "8i", 0.2364, 0.2364, 0.5084]], "relaxed_in": "r²SCAN+rVV10", "starting_structure": "a calculated one from the Alexandria database"}, "values": {"filled_shells": {"K 3p": {"electrons_per_atom": 6.0, "centre_eV": -14.38, "lower_mark_eV": -14.6, "upper_mark_eV": -14.3}, "Pa 6d": {"electrons_per_atom": 3.0, "centre_eV": null, "lower_mark_eV": null, "upper_mark_eV": -1.4}, "Pa 5f": {"electrons_per_atom": 1.8, "centre_eV": -1.33, "lower_mark_eV": -3.2, "upper_mark_eV": -0.5}, "Te 5s": {"electrons_per_atom": 1.8, "centre_eV": -10.79, "lower_mark_eV": -12.2, "upper_mark_eV": -7.9}, "Te 5p": {"electrons_per_atom": 4.3, "centre_eV": -2.3, "lower_mark_eV": -4.5, "upper_mark_eV": -0.7}}, "shares_within_0.3_eV_of_the_valence_band_top_percent": {"Te 5p": 93, "Pa 5f": 4, "Pa 6d": 1, "the rest": 1}, "shares_within_0.3_eV_of_the_conduction_band_bottom_percent": {"Pa 5f": 77, "Te 5p": 18, "Pa 6d": 2, "Te 5s": 1, "the rest": 3}, "shares_of_the_highest_filled_state_percent": {"Te 5p": 96, "Pa 5f": 3, "Pa 6d": 1, "the rest": 1}, "shares_of_the_lowest_empty_state_percent": {"Pa 5f": 63, "Te 5p": 31, "Te 5s": 2, "Pa 6d": 1, "the rest": 4}}, "ground_state": {"method": "r²SCAN+rVV10", "program": "our DFT code", "energy_above_hull_meV_per_atom": 61, "magnetic_order": "none"}, "notes_on_the_results": {"notes": ["Part of Pa 6d lies far down, among the s bands, which pull its lower mark down to −10.9 eV, and can pull its centre too, which comes out at −3.77 eV, so neither is given as a value.", "The highest energy at which K 3p holds most of the states is −14.22 eV, and the next band begins 1.65 eV above that."]}, "run_times": {"this_property": ["Our DFT code, r²SCAN+rVV10 single point with density of states (12 atoms, 5×5×5 k-mesh, 9×9×9 k-mesh for the density of states): 2.2 min on 16 vCPUs (Intel Xeon)."]}}